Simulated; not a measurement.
{"formula": "Ti3Al", "space_group": "I4/mmm", "property": "phonon-limited electrical resistivity", "method": {"name": "An attempt at harmonic phonons and their coupling to each spin's electrons by linear response in PBEsol, without spin–orbit coupling", "program": "dft", "known_error": "It leaves out magnons and disorder of the spins, and in our tests it gave 0.24 to 0.79 times the measured resistivities of seven magnets that are ordered at 300 K, and Fe's current a polarisation of 21%, against 77% measured in a film (arXiv:2412.20531)."}, "notes": ["It's in PBEsol since we don't run r²SCAN's linear response on magnets."], "caution": "The crystal's structure or ground state is in some doubt; see the notes after the results.", "values": {"resistivity_300K_microohm_cm": null}, "structure": {"cell": {"a": 3.966, "c": 8.544}, "sites": [["Ti", "2a", 0, 0, 0], ["Ti", "4d", 0, 0.5, 0.25], ["Al", "2b", 0, 0, 0.5]], "relaxed_in": "r²SCAN", "starting_structure": "a calculated one from the Open Quantum Materials Database"}, "ground_state": {"method": "r²SCAN", "program": "dft", "energy_above_hull_meV_per_atom": 26, "magnetic_order": "antiferromagnetic"}, "notes_on_the_results": {"notes": ["No value is given. PBEsol loses its moments, so the response would be of another state than the ground state's. Either state may be the real one.", "The remaining notes are on the crystal's structure and ground state.", "The crystal lies 26 meV per atom above another structure of this formula, one from the Materials Project in space group P6_3/mmc.", "DFT often gives a metal weak moments that the real one lacks, so this one's may not be real.", "In its magnetic order, a distortion strains the crystal by up to 0.7% and shifts atoms by up to 0.01 Å, which is averaged out in the structure that is given."]}, "run_times": {"this_property": ["PBEsol single point, 2 runs (8 atoms): 7 s (72 k-points, spin-polarised) and 13 s (800 k-points) on 4 vCPUs (AMD EPYC).", "PBEsol single point (8 atoms, 800 k-points, spin-polarised): 10 s on 16 vCPUs (AMD EPYC).", "PBEsol relaxation (8 atoms, 288 k-points, 5 steps): 7 s on 16 vCPUs (AMD EPYC).", "Together these used 5.9 vCPU-minutes."]}}